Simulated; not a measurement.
{"formula": "Y6FeSi2S14", "space_group": "P3", "property": "surface energy and band edges", "of": {"face": "(1 0 -1 0)", "terminations": ["half a plane of Fe, with S at 0.80 Å, S at 0.91 Å, Y at 1.12 Å and S at 1.35 Å beneath it as cut", "half a plane of Fe, with S at 0.79 Å, S at 0.89 Å, Y at 1.10 Å and S at 1.30 Å beneath it as cut"]}, "method": {"name": "r²SCAN on a slab, with HSE06 for the band edges that are marked so", "program": "dft", "known_error": "Magnets with a gap are untested, and on ten faces of other crystals ionisation energies were on average 0.8 eV too low in r²SCAN and 0.4 eV off in HSE06, and up to 1.7 and 1.1 too low."}, "notes": ["The slab was started in the crystal's magnetic order, and no other was tried at the face.", "The moments are sizes, for each element's outermost atoms, however deep those lie. Each is within a sphere whose radius is about 0.4 of its atom's shortest bond, so a change in that bond at the face changes the value by that alone.", "The cut leaves half of one plane on each side, and a face that ends in a whole plane can have very different values.", "The slab's two sides differ, so its energy and stress are their means, and any pair of numbers is in the order of the terminations.", "The slab's atoms weren't shaken in DFT, so any distortion that orders the orbitals at the face may have been missed. In our tests with a U on six faces whose ions have a choice of orbitals, shaking lowered two surface energies, by 12 and 23%.", "The slab is bare and stoichiometric. A learned potential (PET-OMat) chose its cut and starting positions, from which r²SCAN relaxed it, with its middle held. A reconstruction may have been missed.", "The remaining notes are on the crystal's structure and ground state.", "r²SCAN can choose the wrong magnetic order, or give one to a crystal that really has none."], "caution": "Some of these results are doubtful; see the notes after them.", "structure": {"cell": {"a": 9.82, "c": 5.695}, "sites": [["Y", "3d", 0.1311, 0.358, 0], ["Y", "3d", 0.356, 0.2253, 0.4982], ["Fe", "1a", 0, 0, 0.7859], ["Si", "1b", "1/3", "2/3", 0.4159], ["Si", "1c", "2/3", "1/3", 0.9094], ["S", "1b", "1/3", "2/3", 0.7841], ["S", "1c", "2/3", "1/3", 0.278], ["S", "3d", 0.0927, 0.2463, 0.5449], ["S", "3d", 0.1057, 0.5832, 0.2678], ["S", "3d", 0.2478, 0.1568, 0.0244], ["S", "3d", 0.5233, 0.1057, 0.7617]], "relaxed_in": "r²SCAN", "starting_structure": "a calculated one from the Materials Project", "slab": {"atoms": 138, "thickness_A": 25.6, "surface_cell": {"a": 11.32, "b": 11.32, "gamma": 60.4}}}, "values": {"mean_surface_energy_J_per_m2": 0.71, "ionisation_energy_eV": [4.72, 4.85], "electron_affinity_eV": [3.74, 3.87], "ionisation_energy_hse06_eV": [5.77, 5.9], "electron_affinity_hse06_eV": [2.95, 3.08], "mean_tensile_surface_stress_averaged_over_directions_N_per_m": 0.0, "outer_atoms_move_out_from_slab_middle_A": [{"Fe": -0.33}, {"Fe": -0.56}], "moment_within_spheres_of_topmost_atoms_μB": [{"Fe": 3.13}, {"Fe": 3.06}], "their_moment_within_spheres_in_the_crystal_μB": [{"Fe": 3.41}, {"Fe": 3.41}]}, "ground_state": {"method": "r²SCAN", "program": "dft", "energy_above_hull_meV_per_atom": 0, "magnetic_order": "antiferromagnetic", "kind_of_order_is_decided_in_this_method": false}, "notes_on_the_results": {"notes": ["The surface stress isn't converged with thickness: a thinner slab gives 0.2 N/m.", "The cut breaks 10.8 Y–S (2.71 to 2.99 Å) and 5.4 Fe–S (2.49 to 2.56 Å) bonds per nm², besides 1.8 Y–Fe (3.28 to 3.29 Å) contacts, for the two new faces together.", "Another cut of this face gives 0.67 J/m², as the mean of its two sides.", "The remaining notes are on the crystal's structure and ground state.", "The magnetic order is undecided, since the lowest states are too close to rank with confidence.", "A distortion to a lower symmetry strains the crystal by up to 0.4% and shifts atoms by up to 0.04 Å, which is averaged out in the structure that is given.", "Without a U, the gap in r²SCAN of a compound with moments on an open d shell can be several times too narrow."]}, "run_times": {"this_property": ["The learned potential PET-OMat, first guess at the structure, which DFT may not use (46 atoms): 9 s on 4 vCPUs (AMD EPYC).", "The learned potential PET-OMat, screening and relaxations of candidate slabs, 7 runs: from 14 s (at most 96 atoms) to 4.8 min (at most 200 atoms, 1 face) on 16 vCPUs, summing to 17 min.", "r²SCAN single point, 24 runs (spin-polarised): from 61 s (46 atoms, 40 k-points) to 27 min (138 atoms, 9 k-points, cell with vacuum) on 16 vCPUs, summing to 4.4 h.", "r²SCAN single point, 11 runs (spin-polarised, cell with vacuum): from 18 min (138 atoms, 24 k-points) to 64 min (276 atoms, 12 k-points) on 32 vCPUs (Intel Xeon), summing to 6.1 h.", "r²SCAN relaxation in a fixed cell, 4 runs (4 k-points, spin-polarised, cell with vacuum): from 4.6 min (92 atoms, 7 steps) to 12 min (138 atoms, 6 steps) on 16 vCPUs (Intel Xeon), summing to 29 min.", "r²SCAN single point with band energies, 4 runs (spin-polarised): from 78 s (46 atoms, 12 k-points, bands at 1 k-point) to 21 min (138 atoms, 9 k-points, bands at 14 k-points, cell with vacuum) on 16 vCPUs (Intel Xeon), summing to 42 min.", "HSE06 single point with band energies (46 atoms, 8 k-points, bands at 1 k-point, spin-polarised): 2.5 min on 32 vCPUs (Intel Xeon).", "HSE06 single point (92 atoms, 4 k-points, spin-polarised, cell with vacuum): 27 min on 16 vCPUs (Intel Xeon).", "HSE06 single point (92 atoms, 4 k-points, spin-polarised, cell with vacuum): 9.6 min on 32 vCPUs (Intel Xeon).", "Together these used 302 vCPU-hours.", "These runs were for 10 cuts of its faces together."]}}